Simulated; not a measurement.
{"formula": "PuTcF7", "space_group": "P2_1", "property": "effective masses", "method": {"name": "r²SCAN without spin–orbit coupling or phonons, as the bare bands' conductivity masses, averaged over each edge's carriers at 300 K", "program": "The DFT code and BoltzTraP2 26.3.1"}, "notes": ["A carrier's mass is the harmonic mean over directions.", "The distance to the next band is the least at one k-point, among the states within 0.1 eV of the edge.", "A density-of-states mass is that of one band with both spins which would hold as many carriers.", "The moments are held in their order, which a real crystal may have lost at 300 K. Another order, even of nearly the same energy, can halve or double a heavy mass.", "Values are capped at 50 mₑ. A heavier mass is only rough, and the interpolation's noise can make it far too light.", "In reality an actinide's 5f bands are much changed by spin–orbit coupling and by correlation, which are left out, so the figures for any edge that is made of them are only a rough guide.", "The remaining notes are on the crystal's structure and ground state.", "A partly filled 5f shell has several states in r²SCAN, and a calculation can end in one that is up to 0.1 eV per atom above the lowest, with another gap and another ranking of the magnetic orders.", "r²SCAN puts the filled 5f levels of plutonium too high and the empty ones too low, so the real gap may be much wider than r²SCAN's, as it was by 1.5 to 2 eV in our tests of three dioxides.", "The ground state's two gaps alone don't show whether spin–orbit coupling has inverted the bands.", "With spin–orbit coupling a gap in r²SCAN is usually too narrow, unless the bands are inverted, so it needn't be nearer the real one than the gap without.", "r²SCAN can choose the wrong magnetic order, or give one to a crystal that really has none."], "caution": "Some of these results are doubtful; see the notes after them.", "structure": {"cell": {"a": 6.1, "b": 5.65, "c": 8.32, "beta": 101.01}, "sites": [["Pu", "2a", 0.1705, 0, 0.1858], ["Tc", "2a", 0.3014, 0.0096, 0.7199], ["F", "2a", 0.0664, 0.6752, 0.0235], ["F", "2a", 0.0375, 0.8156, 0.7129], ["F", "2a", 0.1196, 0.2933, 0.7157], ["F", "2a", 0.2487, 1.0035, 0.4836], ["F", "2a", 0.3621, 0.0209, 0.9589], ["F", "2a", 0.4398, 0.7088, 0.2827], ["F", "2a", 0.5032, 0.2339, 0.2675]], "relaxed_in": "r²SCAN", "starting_structure": "a guess, made by putting other elements into another crystal's structure, and relaxing or resizing it with learned potentials"}, "values": {"electron_mass_mₑ": 5.1, "electron_masses_by_direction_mₑ": {"at 6° from a": 3.5, "along b": 5.2, "at 6° from the normal to the ab plane": 9.1}, "electron_density_of_states_mass_mₑ": 5.3, "effective_density_of_conduction_states_at_300_K_per_cm3": 3e+20, "conduction_bottom_at": "Γ", "distance_to_the_next_conduction_band_of_its_spin_eV": 0.0, "distance_to_the_conduction_bottom_of_the_other_spin_eV": 1.36, "hole_mass_mₑ": "over 50", "hole_masses_by_direction_mₑ": {"along b": "over 50", "at 4° from a": "over 50", "at 4° from the normal to the ab plane": "over 50"}, "hole_density_of_states_mass_mₑ": 20, "effective_density_of_valence_states_at_300_K_per_cm3": 2.3e+21, "valence_top_at": "Γ", "distance_to_the_next_valence_band_of_its_spin_eV": 0.0, "distance_to_the_valence_top_of_the_other_spin_eV": 1.95}, "ground_state": {"method": "r²SCAN", "program": "dft", "energy_above_hull_meV_per_atom": 0, "magnetic_order": "ferrimagnetic"}, "notes_on_the_results": {"notes": ["Spin–orbit coupling, which is left out, takes much of r²SCAN's gap, so the real masses may be far from these, and even several times lighter.", "Two bands of one spin meet at the conduction bottom, to within 5 meV.", "Holes, whose edge lies at Γ: 72 mₑ along b, 110 at 4° from a and 330 at 4° from the normal to the ab plane, with a harmonic mean of 110. Their density-of-states mass, that of one band with both spins which would hold as many carriers as all their valleys do, is 20.4 mₑ. At the edge's own wavevector, the next band of its spin lies 0.04 eV lower. Among the states within 0.1 eV of the edge, that vertical distance falls to zero. The other spin's edge lies about 1.95 eV lower.", "The gap of these bands, 0.53 eV, is well under HSE06's, 2.23, so their edges may be other states than the real ones, or have other shapes.", "The remaining notes are on the crystal's structure and ground state.", "The ground state's moments on plutonium are the spins alone, without the orbital moments that spin–orbit coupling brings. The real moments on plutonium, and their order, may be quite different, or they may vanish."], "on_the_method": {"known_error": "We have no test on magnets or on bands as narrow as its electrons' and holes', whose masses depend strongly on the functional, and whose real carriers often hop as small polarons."}}, "run_times": {"this_property": ["r²SCAN single point with band energies, 6 runs (18 atoms, 144 k-points, spin-polarised): from 3.1 min (bands at 22 k-points) to 10 min (bands at 320 k-points) on 16 vCPUs, summing to 31 min.", "BoltzTraP2, band interpolation and Boltzmann transport (18 atoms, 12 bands, 346 irreducible k-points): 7 s on 4 vCPUs (AMD EPYC).", "Together these used 8.3 vCPU-hours."]}}